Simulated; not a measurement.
{"step": "SiH3N(CH3)2* → SiH2N(CH3)2* + H*", "covered_by": "Ir*, 30 in the cell, or 19.1 a nm²", "face": "IrSi(011)", "about": "Part of a network of reactions for the thermal atomic layer deposition of IrSi on itself. The slab was cut from the crystal at rev-vdW-DF2's lattice (a = 5.556, b = 3.295, c = 6.265 Å), and is 7.4 Å thick, with its lowest 50% of atoms held and Si outermost. In rev-vdW-DF2 it had the lowest surface energy, by only 1 to 3%, of 38 endings of 9 low-index faces that aren't polar, each in its smallest cell, at chemical potentials midway between those of the film's equilibria with its two neighbouring solids. In rev-vdW-DF2's tests of this slab with Cl, CO and an adatom, a finer k-mesh than the energies' moved an energy of adsorption by up to 0.03 eV (1.6%), and more held layers by 0.07 eV (4.1%), where the percentages are of those energies' mean size.", "method": "Plane-wave PAW DFT in our DFT code. rev-vdW-DF2 made the structures and vibrations, from starts that learned potentials proposed, and r²SCAN+rVV10, optB88-vdW and RPBE are single points on those structures. optB88-vdW is close kin to rev-vdW-DF2, so their agreement shows little. RPBE has no dispersion, so it binds large fragments too weakly, to the slab and to each other. A star marks what is adsorbed. Energies are electronic, with no zero-point energy unless they say so. PET-MAD ran with D3 dispersion. The slab is Ir48Si48, with its lowest 48 atoms held, in a cell of 1.57 nm² by 27.5 Å, with a dipole correction. Its k-mesh is 2×2 shifted for structures and 2×2 shifted for energies, which are extrapolated from a Gaussian smearing of 0.2 eV. Each energy had a search for lower electronic states. rev-vdW-DF2's also tested for a magnet, and the other methods have spin only where it found one. In a bond or a structure the slab's atoms are marked (s) and the layer's (l), and z is from the slab's highest atom under the layer alone. Atoms count as bonded within 1.22 times the sum of their covalent radii plus 0.1 Å, and hollows of different stacking aren't told apart. Wavenumbers are with the slab held still, so by the reduced mass the stretch of a bond to one of its atoms is too low, by up to about half where that atom is much the lighter. The layer is held still too, so the stretch of a heavy atom's bond to one of its light atoms can be several times too low. The layer serves as the surface. Its atoms stay near their places in the lowest arrangement found in which all touch the slab, and none of the slab's moves by over about 1.8 Å. Each energy is taken against that layer alone. Whatever the equation names is added to the whole layer. Whether such a layer would form, or last at a process's temperature, isn't tested here. Each reactant and product is at its lowest found, in a cell of its own with the whole layer. But SiH3N(CH3)2* was sought by landing the free molecule, so a lower form may lie behind a barrier. A path may pass through such a form, and the values still count from the given one.", "the_layer_alone_in_rev-vdW-DF2": {"copies_by_their_bonds": {"Ir to 1 Si": 10, "Ir to 1 Ir and 2 Si": 6, "no bond to the slab": 4, "Ir to 1 Ir": 2, "Ir to 1 Ir and 1 Si": 2, "Ir to 2 Ir and 1 Si": 2, "Ir to 4 Ir and 2 Si": 2, "Ir to 4 Ir and 3 Si": 2}, "contacts_of_bonding_length_between_copies": {"Ir–Ir": 92}}, "search": "The learned potential PET-MAD began 18 scans and 40 guesses with the bonds half made, and refined the lowest. DFT tried 2 of its lowest paths, and a lower one may exist. Moves between sites are taken to be faster than the step.", "known_errors": ["Against 15 barriers of small molecules on Ru, Rh, Ir and NiAl, derived from measurements (three are those of functionals that match molecular beams, one of them RPBE), the mean absolute error was 0.41 eV (46% of the mean size) in rev-vdW-DF2, 0.50 (55%) in r²SCAN+rVV10, 0.35 (39%) in optB88-vdW and 0.16 (18%) in RPBE. On average rev-vdW-DF2 put the 7 from the gas 0.56 eV (77%) too low, the 5 splittings on the surface 0.29 eV (31%) too low and the 3 recombinations 0.28 eV (22%) too high. In rev-vdW-DF2, 29 differences between them of over 0.2 eV (0.87 on average) were 58% off, and 86% had the right sign. So rev-vdW-DF2 missed our pass mark (0.2 eV and 25%, with differences under 50% off and 85% right in sign). RPBE met it. Trends between faces are barely tested. No measured case had a halogen, a precursor or a large ligand, or was on Mo or a silicide.", "That check is of clean faces. Among spectators only two values were checked, water's binding among O on Ru and CO's barrier to burning among O on Rh (with 0.44 of a layer, against the measured 0.5), and the mean absolute error was 0.18 eV (20% of the mean size) in rev-vdW-DF2, 0.33 (37%) in r²SCAN+rVV10, 0.18 (21%) in optB88-vdW and 0.27 (30%) in RPBE. These are too few for a pass.", "A lower arrangement may exist. A fragment that is no step's reactant has seldom had such a start.", "Of 161 random states and tops on covered faces, a search twice as long from another seed found one lower by over 0.1 eV for 29 (18%), by 1.12 eV at most, and only a higher one for 25. It found one for 1 of the 2 that had none.", "In 14 random cases with no spin in the narrower cells, VASP's r²SCAN+rVV10 gave the saddles' heights over their two ends within 0.008 eV of this program's on average (1.0% of their mean size), and 0.04 eV at worst."], "outcome": "The top is a saddle that was converged on DFT's forces, with a negative curvature along its mode. DFT relaxations from its two sides gave the structures before and after it. Those could stop at 0.05 eV/Å, so either may be a shelf and no true minimum. The saddle's mode hardly changes the reacting Si–H distance, so it's mainly another motion, such as a turn, a slide or an approach to the slab.", "top_above_the_reactants_eV": {"covered": {"rev-vdW-DF2": 0.08, "r²SCAN+rVV10": 0.06, "optB88-vdW": 0.11, "RPBE": 0.13, "range": "0.07 eV, of values near zero (0.05 eV without RPBE)"}}, "top_above_the_free_molecule_eV": {"covered": {"rev-vdW-DF2": -1.54, "r²SCAN+rVV10": -1.75, "optB88-vdW": -1.56, "RPBE": -0.41, "range": "1.34 eV, 102% of their mean size (0.21 eV without RPBE)", "signs": "agree"}, "clean": {"rev-vdW-DF2": -1.43, "r²SCAN+rVV10": -1.68, "optB88-vdW": -1.39, "RPBE": -0.22}}, "rise_of_the_top_from_the_clean_face_eV": {"rev-vdW-DF2": -0.11, "r²SCAN+rVV10": -0.07, "optB88-vdW": -0.17, "RPBE": -0.19, "range": "0.12 eV, 89% of their mean size (0.10 eV without RPBE)", "signs": "agree"}, "rates": {"about": "By transition-state theory, at kT/h over the highest in free energy of the top and the two sides, with no tunnelling, diffusion or count of equivalent paths. Where two fragments meet, a constant is per site, and is to be multiplied by both coverages. The adsorbate's atoms vibrate harmonically on a rigid slab, with imaginary modes and those under 50 cm⁻¹ raised to that, which understates the entropy of what is loosely bound. They leave out the layer's own vibrations and the entropy of its arrangements. The products apart have no energy here, so no rise to them is counted.", "°C": [200, 300, 400], "forward": {"rev-vdW-DF2_zero_point_change_to_the_top_eV": -0.03, "rev-vdW-DF2_prefactor_over_the_top_at_300_°C_per_s": "1.5e+12", "log10_rate_constant_per_s": {"rev-vdW-DF2": [11.7, 11.8, 11.9], "r²SCAN+rVV10": [11.9, 11.9, 12.0], "optB88-vdW": [11.4, 11.5, 11.6], "RPBE": [11.2, 11.4, 11.5], "range": [0.7, 0.5, 0.5], "range_without_RPBE": [0.5, 0.4, 0.4]}}, "from_the_gas": {"about": "Of an ideal gas that is trapped at every collision, and then either leaves or takes this step, on 15 sites a nm².", "collisions_per_site_and_s_at_10_Pa": [9300.0, 8500.0, 7800.0], "log10_chance_per_collision": {"rev-vdW-DF2": [0.0, 0.0, 0.0], "r²SCAN+rVV10": [0.0, 0.0, 0.0], "optB88-vdW": [0.0, 0.0, 0.0], "RPBE": [-1.9, -2.4, -2.8], "range": [1.9, 2.4, 2.8], "range_without_RPBE": [0.0, 0.0, 0.0]}}}, "in_rev-vdW-DF2": {"apart": {"SiH3N(CH3)2*": "N to 1 Ir", "H*": "H to 1 Ir"}, "along_the_path": {"before": {"eV_against_the_top_on_the_structures_mesh": -0.08, "parting_Si10–H13_Å": 1.48, "bonded": "N to 1 Ir"}, "top": {"eV_against_the_top_on_the_structures_mesh": 0.0, "parting_Si10–H13_Å": 1.52, "bonded": "N to 1 Ir"}, "after": {"eV_against_the_top_on_the_structures_mesh": -1.42, "parting_Si10–H13_Å": 2.92, "bonded": "N to 1 Ir; Si to 3 Ir; H to 2 Ir"}}, "at_the_top": {"bonds_to_the_slab_Å": {"N5–Ir(l)": [2.13]}, "own_bonds_Å": {"C1–N5": 1.49, "N5–C6": 1.49, "N5–Si10": 1.83, "Si10–H11": 1.5, "Si10–H12": 1.48, "Si10–H13": 1.52}, "bader_charge_e": 0.25, "bader_charges_e": {"C1": 0.27, "N5": -1.28, "C6": 0.27, "Si10": 2.67}, "work_function_eV": {"the_layer_alone": 5.57, "with_it": 4.56}, "wavenumbers_cm-1": "63i 55 59 116 202 215 257 266 276 298 337 445 573 615 661 802 858 879 907 984 1078 1101 1147 1206 1385 1410 1418 1429 1438 1447 1887 2096 2212 2912 2917 3001 3003 3031 3042", "structure_Å": "C1 0.00 0.00 5.51; H2 1.05 0.23 5.28; H3 -0.18 0.11 6.60; H4 -0.22 -1.03 5.21; N5 -0.90 0.92 4.76; C6 -2.32 0.58 5.07; H7 -2.53 -0.43 4.70; H8 -2.48 0.63 6.16; H9 -2.99 1.28 4.56; Si10 -0.52 2.66 5.19; H11 -1.06 2.80 6.59; H12 0.95 2.85 5.17; H13 -1.29 3.61 4.27; Ir(l) -0.44 0.86 2.68"}}, "notes": ["SiH3N(CH3)2* is taken as it lands from the gas, with no full bond from its Si to the slab. A form with one may be much lower, and may be the one in which it lands on another face.", "On the clean face, the saddle's mode hardly changes the reacting Si–H distance, so it's mainly another motion, such as a turn, a slide or an approach to the slab."], "doubts": ["Some of these results are doubtful; see the notes after them."], "notes_on_the_results": {"doubts": ["On PET-MAD 96 of 112 starts of SiH3N(CH3)2* broke up, so it may split as it lands. Its state is only the lowest that stayed whole."]}, "run_times": ["a search for a fragment's layers with the learned potential PET-MAD (132 atoms): 4,849 s on 16 vCPUs (AMD EPYC).", "anneals by molecular dynamics, and relaxations with a learned potential, and not DFT (126 atoms): 136 s on one shared H100.", "relaxations with a learned potential, and not DFT (126 atoms): 2 s on one shared H100.", "rev-vdW-DF2 relaxation of a slab in our DFT code, 5 runs (126 atoms): 216 to 928 s each on 16 vCPUs (AMD EPYC, Intel Xeon).", "rev-vdW-DF2 single point on a slab in our DFT code, with a search for lower electronic states, 4 runs (126 to 139 atoms): 56 to 1,202 s each on 16 vCPUs (AMD EPYC, Intel Xeon).", "a search for a fragment's poses with the learned potential PET-MAD (139 atoms): 2,195 s on 16 vCPUs (Intel Xeon).", "a search for a step's saddles with the learned potential PET-MAD (139 atoms): 2,193 s on 16 vCPUs (Intel Xeon).", "rev-vdW-DF2 search for a saddle and its ends in our DFT code, with the learned potential PET-MAD choosing the steps (139 atoms): 4,082 s on 16 vCPUs (Intel Xeon).", "r²SCAN+rVV10 single point on a slab in our DFT code, with a search for lower electronic states, 2 runs (126 to 139 atoms): 240 to 277 s each on 16 vCPUs (AMD EPYC).", "optB88-vdW single point on a slab in our DFT code, with a search for lower electronic states, 2 runs (126 to 139 atoms): 52 to 193 s each on 16 vCPUs (AMD EPYC, Intel Xeon).", "RPBE single point on a slab in our DFT code, with a search for lower electronic states, 2 runs (126 to 139 atoms): 150 to 166 s each on 16 vCPUs (Intel Xeon).", "rev-vdW-DF2 force constants of an adsorbate by finite differences in our DFT code, 3 runs (139 atoms): 797 to 2,458 s each on 16 vCPUs (AMD EPYC, Intel Xeon)."]}